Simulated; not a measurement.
{"formula": "SrPuBr4", "space_group": "R-3m", "property": "effective masses", "method": {"name": "r²SCAN+rVV10 without spin–orbit coupling or phonons, as the bare bands' conductivity masses, averaged over each edge's carriers at 300 K", "program": "The DFT code and BoltzTraP2 26.3.1"}, "notes": ["A carrier's mass is the harmonic mean over directions.", "The distance to the next band is the least at one k-point, among the states within 0.1 eV of the edge.", "A density-of-states mass is that of one band with both spins which would hold as many carriers.", "Spin–orbit coupling splits a degenerate valence top, and can make the holes' density-of-states mass lighter.", "The moments are held in their order, which a real crystal may have lost at 300 K. Another order, even of nearly the same energy, can halve or double a heavy mass.", "Values are capped at 50 mₑ. A heavier mass is only rough, and the interpolation's noise can make it far too light.", "In reality an actinide's 5f bands are much changed by spin–orbit coupling and by correlation, which are left out, so the figures for any edge that is made of them are only a rough guide.", "Coordinates of k are in the reciprocal axes of the conventional cell.", "The remaining notes are on the crystal's structure and ground state.", "A partly filled 5f shell has several states in r²SCAN, and a calculation can end in one that is up to 0.1 eV per atom above the lowest, with another gap and another ranking of the magnetic orders. In our tests, r²SCAN put plutonium's dihalides, Pu₂Cl₅ and Pu₂Br₅ 50 to 150 meV per atom below mixtures of the metal and the trihalide. That is doubtful, since a study of the phase diagram of Pu and PuCl₃ found no lower chloride (Los Alamos report LADC-5728).", "r²SCAN puts the filled 5f levels of plutonium too high and the empty ones too low, so the real gap may be much wider than r²SCAN's, as it was by 1.5 to 2 eV in our tests of three dioxides.", "With spin–orbit coupling a gap in r²SCAN+rVV10 is usually too narrow, so it needn't be nearer the real one than the gap without.", "r²SCAN+rVV10 can choose the wrong magnetic order, or give one to a crystal that really has none."], "caution": "Some of these results are doubtful; see the notes after them.", "structure": {"cell": {"a": 5.139, "c": 25.416}, "sites": [["Sr", "3a", 0, 0, 0], ["Pu", "3b", 0, 0, 0.5], ["Br", "6c", 0, 0, 0.1257], ["Br", "6c", 0, 0, 0.3763]], "relaxed_in": "r²SCAN+rVV10", "starting_structure": "a calculated one from the Alexandria database"}, "values": {"electron_mass_mₑ": 0.51, "electron_masses_by_direction_mₑ": {"in the ab plane": 0.47, "along c": 0.63}, "electron_density_of_states_mass_mₑ": 0.7, "effective_density_of_conduction_states_at_300_K_per_cm3": 1.5e+19, "conduction_bottom_at": "zone-boundary point k = (0, 0.5, 1)", "distance_to_the_next_conduction_band_of_its_spin_eV": 0.48, "distance_to_the_conduction_bottom_of_the_other_spin_eV": 0.45, "hole_mass_mₑ": 7.7, "hole_masses_by_direction_mₑ": {"in the ab plane": 5.2, "along c": "over 50"}, "hole_density_of_states_mass_mₑ": 6.1, "effective_density_of_valence_states_at_300_K_per_cm3": 3.7e+20, "valence_top_at": "Γ", "distance_to_the_next_valence_band_of_its_spin_eV": 0.0, "distance_to_the_valence_top_of_the_other_spin_eV": "over 3"}, "ground_state": {"method": "r²SCAN+rVV10", "program": "dft", "energy_above_hull_meV_per_atom": 20, "magnetic_order": "ferromagnetic", "kind_of_order_is_decided_in_this_method": false}, "notes_on_the_results": {"notes": ["Spin–orbit coupling, which is left out, takes much of r²SCAN+rVV10's gap, so the real masses may be far from these, and even several times lighter.", "Holes, whose edge lies at Γ: 5.21 mₑ in the ab plane and 170 along c, with a harmonic mean of 7.70. Their density-of-states mass, that of one band with both spins which would hold as many carriers as all their valleys do, is 6.05 mₑ. Two bands of one spin meet at the edge, to within 5 meV. The other spin's edge lies about 4.28 eV lower.", "The gap of these bands, 0.20 eV, is well under HSE06's, 1.50, so their edges may be other states than the real ones, or have other shapes.", "The remaining notes are on the crystal's structure and ground state.", "The crystal's relaxation began in space group C2/m with 6 atoms in the primitive cell, and ended within 0.03 Å of the higher symmetry of space group R-3m.", "The crystal's strongest bonds, judged by their lengths, formed layers before its relaxation, and now form a three-dimensional network.", "The ground state's moments on plutonium are the spins alone, without the orbital moments that spin–orbit coupling brings. The real moments on plutonium, and their order, may be quite different, or they may vanish.", "The magnetic order is undecided, since the lowest states are too close to rank with confidence.", "The gap depends on the order: in r²SCAN+rVV10 and on the same k-points, another state, with opposed spins and no net moment, has a gap that is 0.13 eV wider."], "on_the_method": {"known_error": "We have no test on magnets or on bands as narrow as its holes', whose masses depend strongly on the functional, and whose real carriers often hop as small polarons."}}, "run_times": {"this_property": ["r²SCAN+rVV10 single point with band energies, 5 runs (6 atoms, 240 k-points, spin-polarised): from 19 s (bands at 257 k-points) to 55 s (bands at 320 k-points) on 16 vCPUs, summing to 3.1 min.", "BoltzTraP2, band interpolation and Boltzmann transport (6 atoms, 5 bands, 598 irreducible k-points): 11 s on 4 vCPUs (AMD EPYC).", "Together these used 51 vCPU-minutes."]}}